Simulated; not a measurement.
{"formula": "MgZrAs", "space_group": "P4/nmm", "property": "plasma frequency and Fermi velocity", "method": {"name": "r²SCAN", "program": "The DFT code and BoltzTraP2 26.3.1", "known_error": "In our tests on 28 metals, its plasma frequencies missed the measured ones by 13% in the median and were mostly too high, most of all in the magnets Fe and FeSn, at 1.7 and 2.6 times the measured."}, "notes": ["BoltzTraP2 interpolated the bands from 175 irreducible k-points. The sums over the Fermi surface are at 300 K, without spin–orbit coupling. The plasma frequency is Drude's, unscreened. All electrons are taken to have one mean free path λ, which isn't calculated. Correlations that make electrons heavier are left out."], "values": {"plasma_frequency_eV": 4.79, "rms_fermi_velocity_1e5_m_per_s": 5.99, "resistivity_times_mean_free_path_1e-16_ohm_m2": 14.3, "lowest_plasma_frequency_eV": 4.08, "highest_plasma_frequency_eV": 5.1, "resistivity_times_mean_free_path_along_best_axis_1e-16_ohm_m2": 12.3, "resistivity_times_mean_free_path_along_worst_axis_1e-16_ohm_m2": 21.0}, "structure": {"origin_choice": 2, "cell": {"a": 3.883, "c": 7.709}, "sites": [["Mg", "2a", 0.75, 0.25, 0], ["Zr", "2c", 0.25, 0.25, 0.3505], ["As", "2c", 0.25, 0.25, 0.7036]], "relaxed_in": "r²SCAN", "starting_structure": "a calculated one from the Alexandria database"}, "ground_state": {"method": "r²SCAN", "program": "dft", "energy_above_hull_meV_per_atom": 120, "magnetic_order": "none"}, "notes_on_the_results": {"notes": ["The plasma frequency is 5.10 eV in the ab plane and 4.08 along c, with a root mean square of 4.79. On their own k-mesh, these sums have 0.47 states per eV and atom at the Fermi level.", "The resistivity times λ is 12.3 × 10⁻¹⁶ Ω m² in the ab plane and 21.0 along c, with a harmonic mean of 14.3."]}, "run_times": {"this_property": ["r²SCAN single point with band energies, 2 runs (6 atoms, 384 k-points): 15 s (bands at 72 k-points) and 17 s (bands at 175 k-points) on 4 vCPUs (Intel Xeon).", "r²SCAN single point with band energies (6 atoms, 384 k-points, bands at 320 k-points): 15 s on 16 vCPUs (Intel Xeon).", "BoltzTraP2, band interpolation and Boltzmann transport, 2 runs (6 atoms, 6 bands): 8 s (72 irreducible k-points) and 8 s (175 irreducible k-points) on 4 vCPUs (Intel Xeon).", "Together these used 7.2 vCPU-minutes."]}}